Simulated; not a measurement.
{"formula": "Sc2CrPd9", "space_group": "P4/mmm", "property": "electric field gradients and quadrupole couplings", "method": {"name": "r²SCAN", "program": "our DFT code", "known_error": "In our tests on 74 crystals, none a known magnet or with a U, 83 quadrupole couplings lay typically 10% from the measured ones, but small ones can be far off, and in four salts with nearly degenerate d orbitals Fe's Mössbauer splittings were mostly 1.6 to 3 times too large."}, "notes": ["The gradients are for atoms at rest. Vzz is the tensor's principal value of largest size. A coupling is the size of eQVzz/h, for the isotope's tabulated quadrupole moment Q (Stone, IAEA, INDC(NDS)-0833, 2021). A site's number counts its element's sites in the structure's order.", "The gradients are those of the magnetic state, whose order, uneven filling of the orbitals or slight distortion can give a site a gradient or an asymmetry that the structure's symmetry forbids. Where it makes a site's atoms differ, the largest is given. An NQR line leaves out the hyperfine field of that order, which would split it.", "The remaining notes are on the crystal's structure and ground state.", "r²SCAN puts the magnetic metals Cr, Fe and Co too low in energy beside many of their compounds, so one that has been made can seem unstable, most of all where that element is among its competing phases.", "r²SCAN can give a metal moments that are too large, or that the real one lacks, and can choose the wrong order."], "caution": "Some of these results are doubtful; see the notes after them.", "structure": {"cell": {"a": 3.946, "c": 11.874}, "sites": [["Sc", "2g", 0, 0, 0.3317], ["Cr", "1a", 0, 0, 0], ["Pd", "1c", 0.5, 0.5, 0], ["Pd", "2e", 0, 0.5, 0.5], ["Pd", "2h", 0.5, 0.5, 0.3314], ["Pd", "4i", 0, 0.5, 0.1629]], "relaxed_in": "r²SCAN", "starting_structure": "a calculated one from the Alexandria database"}, "values": {"sites": {"Sc": {"Vzz_1e21_V_per_m2": -0.11, "asymmetry": 0.0, "Vzz_axis": "along c", "isotope": "45Sc", "quadrupole_coupling_size_MHz": 0.561, "highest_NQR_line_MHz": 0.12}, "Cr": {"Vzz_1e21_V_per_m2": -0.62, "asymmetry": 0.0, "isotope": "53Cr", "quadrupole_coupling_size_MHz": 2.25, "highest_NQR_line_MHz": 1.12}, "Pd1": {"Vzz_1e21_V_per_m2": -4.29, "asymmetry": 0.0, "isotope": "105Pd", "quadrupole_coupling_size_MHz": 68.4, "highest_NQR_line_MHz": 20.5}, "Pd2": {"Vzz_1e21_V_per_m2": -8.5, "asymmetry": 0.19, "isotope": "105Pd", "quadrupole_coupling_size_MHz": 136, "highest_NQR_line_MHz": 40.4}, "Pd3": {"Vzz_1e21_V_per_m2": -9.0, "asymmetry": 0.0, "isotope": "105Pd", "quadrupole_coupling_size_MHz": 144, "highest_NQR_line_MHz": 43.1}, "Pd4": {"Vzz_1e21_V_per_m2": -5.8, "asymmetry": 0.06, "isotope": "105Pd", "quadrupole_coupling_size_MHz": 92.6, "highest_NQR_line_MHz": 27.8}}}, "ground_state": {"method": "r²SCAN", "program": "our DFT code", "energy_above_hull_meV_per_atom": 9, "magnetic_order": "antiferromagnetic"}, "notes_on_the_results": {"notes": ["At Sc, a coarser mesh of k-points changes the gradient by 12%.", "The gradient at Pd1, Pd2, Pd3 and Pd4 is what is left of large parts that cancel. In our repeats of gradients over 0.3 × 10²¹ V/m² that passed our other checks, our DFT code's and VASP's sizes differed by over a quarter at 3 of 36 sites of Pd and 12 of 55 of Pt.", "At Cr, Pd1, Pd2, Pd3 and Pd4, a coarser mesh of k-points may change the gradient by up to a quarter, or by 0.04 × 10²¹ V/m² where it is small."]}, "run_times": {"this_property": ["Our DFT code, r²SCAN single point with electric field gradients, 2 runs (24 atoms, spin-polarised): 51 s (243 k-points) and 1.7 min (512 k-points) on 16 vCPUs (AMD EPYC)."]}}